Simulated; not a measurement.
{"formula": "MgHg2Cd2Se5", "space_group": "I-4m2", "property": "phonon spectrum", "method": {"name": "harmonic phonons by finite displacements in r²SCAN+rVV10", "program": "Our DFT code for the forces and phonopy 4.13 for the interpolation, with our own scripts for the force constants and sums", "known_error": "In our tests of r²SCAN, 11 of 136 crystals with a measured structure had an imaginary mode, and in 7 crystals whose lowest mode was at 20i to 73i cm⁻¹, VASP's lay within 9 cm⁻¹ of it."}, "notes": ["The force constants are from frozen waves at 4 distinct wavevectors, on a superlattice that is at least 8 Å across. One 10.5 Å across wasn't run, since it might have passed our limits on one calculation's memory, time or number of runs.", "The LO–TO splitting is from Born charges and ε∞ found by perturbation theory in our DFT code with r²SCAN.", "The optical frequencies at Γ are without the shift of the longitudinal modes.", "The dispersion's lines are in the reciprocal axes of the conventional cell, and run from Γ up to the wave that doubles the primitive cell. A point with * is interpolated, which is least sure for the lowest branches, and can make a real mode imaginary. At ζ = 0 the longitudinal modes have their shift for that direction. On a superlattice under 10 Å across, a low mode with * can be off by half or more, as one was in our test of HfVGe. Here the interpolation may well make the lowest modes too soft.", "A negative frequency is an imaginary one.", "Wavevectors q are in the reciprocal axes of the conventional cell.", "The values leave out spin–orbit coupling.", "The remaining notes are on the crystal's structure and ground state.", "Without spin–orbit coupling, a narrow gap in r²SCAN+rVV10 of a compound of Sb, Te, Hg or Tl can be too wide as well as too narrow."], "caution": "Some of these results are doubtful; see the notes after them.", "structure": {"cell": {"a": 4.307, "c": 30.334}, "sites": [["Mg", "2a", 0, 0, 0], ["Hg", "4e", 0, 0, 0.1987], ["Cd", "4e", 0, 0, 0.403], ["Se", "2c", 0, 0.5, 0.25], ["Se", "4f", 0, 0.5, 0.0463], ["Se", "4f", 0, 0.5, 0.6473]], "relaxed_in": "r²SCAN+rVV10", "starting_structure": "a calculated one, made by putting other elements into a structure from the Materials Project or the Crystallography Open Database and relaxing it with the learned potential PET-OMat"}, "values": {"has_imaginary_modes": null, "highest_frequency_cm-1": 313, "optical_frequencies_at_gamma_cm-1": [13, 13, 25, 25, 35, 35, 59, 59, 64, 70, 103, 136, 136, 147, 154, 157, 157, 173, 175, 175, 180, 180, 180, 195, 278, 278, 298], "highest_longitudinal_frequency_at_gamma_cm-1": 313, "frequencies_at_zone_boundary_cm-1": {"q = (1/2, 1/2, 0)": [10, 10, 17, 28, 38, 42, 47, 64, 65, 89, 94, 115, 116, 163, 166, 167, 167, 169, 169, 172, 174, 176, 178, 179, 181, 188, 192, 259, 286, 286], "q = (0, 0, 1)": [13, 13, 16, 16, 22, 22, 31, 34, 34, 40, 59, 59, 90, 94, 136, 136, 149, 157, 157, 172, 173, 175, 175, 180, 180, 190, 195, 278, 278, 313], "q = (1/2, 0, 1/2)": [16, 17, 21, 27, 32, 37, 37, 51, 56, 61, 84, 94, 104, 137, 146, 147, 148, 161, 163, 173, 173, 176, 177, 182, 183, 187, 192, 273, 279, 291]}, "dispersion_cm-1": {"(ζ, 0, 0)": {"ζ = 0": [0, 0, 0, 13, 13, 25, 26, 35, 35, 59, 60, 64, 70, 103, 136, 147, 154, 155, 157, 157, 173, 175, 177, 180, 180, 190, 195, 278, 287, 298], "ζ = 1/2*": [16, 17, 22, 26, 32, 37, 37, 51, 56, 61, 84, 94, 104, 137, 146, 147, 148, 161, 163, 173, 173, 176, 177, 182, 183, 187, 192, 273, 279, 291], "ζ = 1": [13, 13, 16, 16, 22, 22, 31, 34, 34, 40, 59, 59, 90, 94, 136, 136, 149, 157, 157, 172, 173, 175, 175, 180, 180, 190, 195, 278, 278, 313]}, "(ζ, ζ, 0)": {"ζ = 0": [0, 0, 0, 13, 13, 25, 26, 35, 35, 59, 60, 64, 70, 103, 136, 147, 154, 155, 157, 157, 173, 175, 177, 180, 180, 190, 195, 278, 287, 298], "ζ = 1/4*": [-30, 11, 21, 34, 37, 39, 54, 55, 69, 75, 88, 93, 94, 122, 149, 158, 160, 162, 163, 167, 170, 171, 180, 180, 187, 188, 188, 267, 284, 290], "ζ = 1/2": [10, 10, 17, 28, 38, 42, 47, 64, 65, 89, 94, 115, 116, 163, 166, 167, 167, 169, 169, 172, 174, 176, 178, 179, 181, 188, 192, 259, 286, 286]}, "(0, 0, ζ)": {"ζ = 0": [0, 0, 0, 13, 13, 25, 25, 35, 35, 59, 59, 64, 71, 103, 136, 136, 149, 157, 157, 172, 173, 175, 175, 180, 180, 189, 195, 278, 278, 313], "ζ = 1/2*": [10, 10, 13, 13, 17, 24, 24, 35, 35, 52, 59, 59, 81, 100, 136, 136, 149, 157, 157, 172, 173, 175, 175, 180, 180, 190, 195, 278, 278, 313], "ζ = 1": [13, 13, 16, 16, 22, 22, 31, 34, 34, 40, 59, 59, 90, 94, 136, 136, 149, 157, 157, 172, 173, 175, 175, 180, 180, 190, 195, 278, 278, 313]}}, "density_of_states": {"bin_width_cm-1": 20, "percent_of_modes": [5, 12, 8, 6, 7, 3, 2, 10, 22, 11, 0, 0, 0, 3, 6, 0], "percent_imaginary": 2.7}, "mean_frequency_cm-1": null, "zero_point_energy_meV_per_atom": null, "vibrational_entropy_J_per_K_mol_atoms": null, "isochoric_heat_capacity_J_per_K_mol_atoms": null}, "ground_state": {"method": "r²SCAN+rVV10", "program": "our DFT code", "energy_above_hull_meV_per_atom": 19, "magnetic_order": "none"}, "notes_on_the_results": {"notes": ["It isn't settled whether any mode is imaginary. Although no mode is imaginary at the wavevectors that were calculated, the interpolation makes 2.7% of the modes between them imaginary, down to 30i cm⁻¹. Calculated directly at q = (1/3, 1/3, 0), where it gave 29i, the lowest mode is 17 cm⁻¹. The interpolation dips at q = (1/6, 1/6, 2/3) too, where there is no direct result.", "The zone's boundary is listed only where a wave doubles the cell. The softest mode there has 86% of its kinetic energy on Hg and 14% on Se, and moves the atoms mostly along c. Hg moves furthest.", "The sums over the modes don't count as values, since they need every mode to be real, which is in doubt. With every imaginary mode, which is 2.7% of all, taken as a real one of the same size, the sums over the zone give a mean frequency of 128 cm⁻¹, a zero-point energy of 23.8 meV per atom, and at 298 K an entropy of 44.7 and a heat capacity of 23.9 J/(K·mol of atoms). The lowest gap in the spectrum runs from 195 to 259 cm⁻¹."]}, "run_times": {"this_property": ["Our DFT code, r²SCAN+rVV10 single point, 2 runs (10 atoms): 32 s (200 k-points) and 56 s (240 k-points) on 4 vCPUs (AMD EPYC).", "Our DFT code, r²SCAN+rVV10 single point, 63 runs: from 20 s (10 atoms, 200 k-points) to 4.3 min (30 atoms, 80 k-points) on 16 vCPUs, summing to 73 min.", "Our DFT code, r²SCAN DFPT permittivity and Born charges with their ground state (10 atoms, 144 k-points, further k-points of its own for the field's response): 67 s on 16 vCPUs (AMD EPYC).", "phonopy, phonon spectrum and thermal properties from given force constants (10 atoms): 3 s on 4 vCPUs (AMD EPYC).", "phonopy, phonon density of states from given force constants (10 atoms): 2 s on 4 vCPUs (AMD EPYC).", "phonopy, phonon dispersion from given force constants (10 atoms): 2 s on 4 vCPUs (AMD EPYC).", "Together these used 20 vCPU-hours."]}}